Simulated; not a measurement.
{"formula": "Pt2ZnAl", "space_group": "P4/mmm", "property": "surface energy and work function", "of": {"face": "(1 0 1)", "termination": "half a plane of Zn, with Pt at 0.63 Å beneath it as cut"}, "method": {"name": "r²SCAN on a slab", "program": "dft", "known_error": "In our r²SCAN tests, work functions were 0.2 eV too low on average and up to 0.7 (37 faces of 16 crystals), and five elements' mean surface energies within 21% of measurement; compounds' are untested."}, "notes": ["The surface stress is rough: in our test on one face of a metal, it went from 0.8 to 1.9 N/m with the mesh and the thickness.", "The cut leaves half of one plane on each side, and a face that ends in a whole plane can have very different values.", "The slab is bare and stoichiometric. A learned potential (PET-OMat) chose its cut and starting positions, from which r²SCAN relaxed it. A reconstruction may have been missed, and no other thickness was tried.", "The values leave out spin–orbit coupling."], "caution": "Some of these results are doubtful; see the notes after them.", "values": {"surface_energy_J_per_m2": 1.5, "work_function_eV": 4.88, "tensile_surface_stress_averaged_over_directions_N_per_m": 3.8, "outer_atoms_move_out_from_slab_middle_A": {"Zn": -0.47}}, "structure": {"cell": {"a": 2.836, "c": 7.088}, "sites": [["Pt", "2g", 0, 0, 0.2621], ["Zn", "1c", 0.5, 0.5, 0], ["Al", "1d", 0.5, 0.5, 0.5]], "relaxed_in": "r²SCAN", "starting_structure": "a calculated one from the Alexandria database", "slab": {"atoms": 48, "thickness_A": 15.8, "surface_cell": {"a": 2.84, "b": 15.27, "gamma": 90.0}}}, "ground_state": {"method": "r²SCAN", "program": "dft", "energy_above_hull_meV_per_atom": 16, "magnetic_order": "none"}, "notes_on_the_results": {"notes": ["Relaxing moves Pt atoms by up to 1.4 Å, so the values are of a face that has rearranged, and may no longer end as it was cut.", "The cut breaks 18.5 Pt–Al (2.62 Å), 18.5 Pt–Zn (2.73 Å), 9.2 Pt–Pt (2.84 Å), 4.6 Al–Al (2.84 Å) and 4.6 Zn–Zn (2.84 Å) bonds per nm², for the two new faces together.", "Another cut of this face gives 1.56 J/m², as the mean of its two sides."]}, "run_times": {"this_property": ["The learned potential PET-OMat, first guess at the structure, which DFT may not use (4 atoms): 9 s on 4 vCPUs (AMD EPYC).", "The learned potential PET-OMat, screening and relaxations of candidate slabs, 3 runs (at most 112 atoms): from 15 s (1 face) to 2.2 min (14 faces) on 16 vCPUs, summing to 3.0 min.", "r²SCAN relaxation in a fixed cell, 4 runs (cell with vacuum): from 10 s (16 atoms, 91 k-points, 4 steps) to 2.2 min (48 atoms, 39 k-points, 12 steps) on 16 vCPUs, summing to 3.9 min.", "r²SCAN single point, 5 runs: from 9 s (8 atoms, 2,000 k-points) to 81 s (24 atoms, 160 k-points, cell with vacuum) on 16 vCPUs, summing to 3.6 min.", "r²SCAN single point, 3 runs: from 31 s (4 atoms, 3,600 k-points) to 59 s (8 atoms, 2,000 k-points) on 4 vCPUs (Intel Xeon), summing to 2.3 min.", "Together these used 3.0 vCPU-hours.", "These runs were for 4 cuts of its faces together."]}}